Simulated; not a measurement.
{"formula": "Pd2GaBi", "space_group": "Pmmn", "property": "optical response and colour of a metal", "method": {"name": "r²SCAN", "program": "dft", "known_error": "In our tests on 21 metals, its reflectance near 633 nm missed the measured one by 4 percentage points in the median, but by 19 to 28 in copper, TiN and AuAl₂, and in an earlier test by 38 in VN."}, "notes": ["The spectrum is that of independent particles, without local fields or spin–orbit coupling. The free electrons' damping isn't calculated, but taken as 0.1 eV. The transitions between bands are smeared by 0.1 eV, and their lifetimes, which would smooth peaks and dips, are left out.", "A reflectance is a flat surface's at normal incidence, and the colour is that of its mirror reflection in daylight. They and ε are means over polarisations. The film is free-standing and has that mean ε, and the sunlight is AM1.5G. The sphere is far smaller than the wavelength, and a value for a range is a mean over photon energy.", "The lowest plasmon is taken as the first energy at which ε₁ rises through zero with an ε₂ under 2, or under 5 if that zero is sharp. The strongest peak of energy loss can lie far higher. Over 8 eV ε₁ often grazes zero, so the plasmon can be many eV wide, and another zero could have counted. Its energy hasn't been tested against measurement."], "structure": {"origin_choice": 2, "cell": {"a": 4.095, "b": 5.777, "c": 6.518}, "sites": [["Pd", "4e", 0.25, 0.5046, 0.1961], ["Ga", "2a", 0.25, 0.25, 0.8831], ["Bi", "2b", 0.25, 0.75, 0.5917]], "relaxed_in": "r²SCAN", "starting_structure": "a calculated one from the Alexandria database"}, "values": {"unscreened_plasma_energy_of_free_electrons_eV": 5.87, "least_unscreened_plasma_energy_over_polarisations_eV": 5.03, "polarisation_of_plasmon_and_onset": "along a", "lowest_plasmon_eV": 10.79, "interband_onset_eV": null, "reflectance_percent": {"450 nm": 56, "550 nm": 60, "633 nm": 64, "650 nm": 65}, "permittivity_at_633_nm": {"ε1": -9.3, "ε2": 18}, "interband_ε2": {"0.5 eV": 54, "0.75 eV": 39, "1 eV": 36, "1.25 eV": 30, "1.5 eV": 28, "2 eV": 17, "3 eV": 11, "5 eV": 6.9}, "plasmonic_quality_−ε1/ε2_at_633_nm": 0.51, "colour_CIELAB": {"L*": 82, "a*": 1, "b*": 4, "C*": 4}, "sunlight_absorbed_by_an_opaque_piece_percent": 34, "daylight_through_a_10_nm_film_percent": 26, "width_of_hyperbolic_range_eV": 0.0, "absorption_of_a_small_sphere_in_water_um2_per_um3": {"400 to 700 nm": 17, "700 to 1350 nm": 4.4}, "mean_interband_ε2_from_800_to_2500_nm": 36}, "ground_state": {"method": "r²SCAN", "program": "dft", "energy_above_hull_meV_per_atom": 69, "magnetic_order": "none"}, "notes_on_the_results": {"notes": ["The free electrons' plasma energy is 5.87 eV (6.6 along a, 5.0 along b and 5.9 along c). The plasmon is given for light polarised along a, where the crystal conducts best. With the transitions between bands, the lowest plasmon lies at 10.79 eV, where that polarisation's ε₁ rises through zero and ε₂, with the free electrons' part, is 1.8.", "For light polarised along a, the ε₂ of the transitions between bands is already over 1 at 0.3 eV, the lowest energy that is looked at, so no onset is given. A clear window, in which it stays under 1 just above the plasmon, is looked for only where the plasmon lies under 5 eV.", "At 633 nm, by axis, ε is −13 + 17i along a, −3.9 + 17i along b and −11 + 20i along c. Depending on the polarisation, it reflects 70% along a, 56% along b and 66% along c, a contrast of 13 points by the unrounded values.", "The absorption of a small sphere of it in water has no strong, clear peak between 0.5 and 5 eV, but rises to 77 μm² per μm³ by 5 eV. The sphere's plasmon needs ε₁ near −3.5 and a small ε₂.", "From 2.32 eV to 2.52 eV, ε₁ is negative for one polarisation and positive for another. But to count as hyperbolic it has to be larger in size than ε₂ in both, and no such range is 0.05 eV wide. Within that stretch it comes nearest at 2.40 eV, where ε is −9.3 + 13i along a, 0.68 + 15i along b and −9.4 + 16i along c."]}, "run_times": {"this_property": ["r²SCAN single point with independent-particle optics (8 atoms, 400 k-points, 200-point k-mesh for the optics, 131 bands, k·p interpolation between the k-points): 1.8 min on 4 vCPUs (AMD EPYC)."]}}